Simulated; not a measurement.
{"formula": "Pb2GdAl3O8", "space_group": "Pn-3m", "property": "Mössbauer parameters", "of": {"nucleus": "155Gd"}, "method": {"name": "r²SCAN", "program": "dft", "known_error": "In our tests its isomer shifts missed 17 measured ones by 0.02 mm/s on average, of a range of 0.7."}, "notes": ["The parameters are for atoms at rest. Velocities are for the γ ray of 86.5 keV. The coupling is eQVzz, for the ground level's tabulated quadrupole moment Q of +1270 mb (Stone, IAEA, INDC(NDS)-0833, 2021).", "The isomer shift is against a source in SmPd₃, from the density at the nucleus by a straight line that is fitted to the measured shifts of 17 sites. Thirteen of those sites are in closely related silicides, and none is in an oxide. In our tests on three metals, Vzz was 0.4 to 1.6 times the measured one.", "Spin–orbit coupling is left out, which can move the gradients at and beside Pb and Gd. In our tests it moved some heavy elements' by next to nothing, and Bi's in Bi₂Se₃ by over half.", "The gradients are those of the magnetic state, whose order, uneven filling of the orbitals or slight distortion can give a site a gradient or an asymmetry that the structure's symmetry forbids.", "The remaining notes are on the crystal's structure and ground state.", "The gap in r²SCAN is typically 20 to 30% too narrow, by our tests.", "With spin–orbit coupling a gap in r²SCAN is usually too narrow, so it needn't be nearer the real one than the gap without.", "r²SCAN can choose the wrong magnetic order, or give one to a crystal that really has none."], "caution": "The crystal's structure or ground state is in some doubt; see the notes after the results.", "values": {"sites": {"Gd": {"isomer_shift_mm_per_s": 0.6, "quadrupole_coupling_mm_per_s": -8.3, "Vzz_1e21_V_per_m2": -18.8, "asymmetry": 0, "Vzz_axis": "along ⟨111⟩ (towards a neighbouring O)"}}}, "structure": {"origin_choice": 2, "cell": {"a": 9.484}, "sites": [["Pb", "8e", 0.3836, 0.3836, 0.3836], ["Gd", "4b", 0, 0, 0], ["Al", "12f", 0.5, 0.25, 0.75], ["O", "8e", 0.1393, 0.1393, 0.1393], ["O", "24k", 0.0923, 0.0923, 0.7641]], "relaxed_in": "r²SCAN", "starting_structure": "a measured one from the Crystallography Open Database"}, "ground_state": {"method": "r²SCAN", "program": "dft", "energy_above_hull_meV_per_atom": 22, "magnetic_order": "ferromagnetic", "kind_of_order_is_decided_in_this_method": false}, "notes_on_the_results": {"notes": ["No hyperfine field is given, since in our tests at Eu and Gd its contact part was 3 to 8 times the whole measured field.", "The remaining notes are on the crystal's structure and ground state.", "The magnetic order is undecided, since the lowest states are too close to rank with confidence.", "The ground state's band edges weren't searched for again with spin–orbit coupling, so its gap with that may be too wide."]}, "run_times": {"this_property": ["r²SCAN single point with electric field gradients (56 atoms, 54 k-points, spin-polarised): 74 s on 16 vCPUs (AMD EPYC)."]}}